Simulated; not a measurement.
{"formula": "Zr2Co2Au", "space_group": "P4/mbm", "property": "optical response and colour of a metal", "method": {"name": "r²SCAN", "program": "dft", "known_error": "In our tests on 21 metals, its reflectance near 633 nm missed the measured one by 4 percentage points in the median, but by 19 to 28 in copper, TiN and AuAl₂, and in an earlier test by 38 in VN."}, "notes": ["The spectrum is that of independent particles, without local fields or spin–orbit coupling. The free electrons' damping isn't calculated, but taken as 0.1 eV. The transitions between bands are smeared by 0.1 eV, and their lifetimes, which would smooth peaks and dips, are left out.", "A reflectance is a flat surface's at normal incidence, and the colour is that of its mirror reflection in daylight. They and ε are means over polarisations. The film is free-standing and has that mean ε, and the sunlight is AM1.5G. The sphere is far smaller than the wavelength, and a value for a range is a mean over photon energy.", "r²SCAN puts the filled d bands of Au too high, so any transitions from them begin too low, in a true metal by some tenths of an eV. These are the figures of the magnetic order that is given, and can change much with that order. The plasma energy and colour can be far off if the moments are false.", "The lowest plasmon is taken as the first energy at which ε₁ rises through zero with an ε₂ under 2, or under 5 if that zero is sharp. The strongest peak of energy loss can lie far higher. Over 8 eV ε₁ often grazes zero, so the plasmon can be many eV wide, and another zero could have counted. Its energy hasn't been tested against measurement.", "The remaining notes are on the crystal's structure and ground state.", "r²SCAN puts the magnetic metals Cr, Fe and Co too low in energy beside many of their compounds, so one that has been made can seem unstable, most of all where that element is among its competing phases.", "r²SCAN can give a metal moments that are too large, or that the real one lacks, and can choose the wrong order."], "structure": {"cell": {"a": 7.044, "c": 3.312}, "sites": [["Zr", "4g", 0.1786, 0.6786, 0], ["Co", "4h", 0.3821, 0.8821, 0.5], ["Au", "2b", 0, 0, 0.5]], "relaxed_in": "r²SCAN", "starting_structure": "a calculated one from the Open Quantum Materials Database"}, "values": {"unscreened_plasma_energy_of_free_electrons_eV": 3.15, "least_unscreened_plasma_energy_over_polarisations_eV": 2.95, "polarisation_of_plasmon_and_onset": "along c", "lowest_plasmon_eV": 13.92, "interband_onset_eV": null, "reflectance_percent": {"450 nm": 53, "550 nm": 55, "633 nm": 54, "650 nm": 54}, "permittivity_at_633_nm": {"ε1": 6.3, "ε2": 25}, "interband_ε2": {"0.5 eV": 64, "0.75 eV": 30, "1 eV": 30, "1.25 eV": 31, "1.5 eV": 26, "2 eV": 26, "3 eV": 18, "5 eV": 7.8}, "colour_CIELAB": {"L*": 79, "a*": -1, "b*": 1, "C*": 2}, "sunlight_absorbed_by_an_opaque_piece_percent": 44, "daylight_through_a_10_nm_film_percent": 18, "width_of_hyperbolic_range_eV": 0.0, "absorption_of_a_small_sphere_in_water_um2_per_um3": {"400 to 700 nm": 12, "700 to 1350 nm": 4.4}, "mean_interband_ε2_from_800_to_2500_nm": 33}, "ground_state": {"method": "r²SCAN", "program": "dft", "energy_above_hull_meV_per_atom": 26, "magnetic_order": "antiferromagnetic"}, "notes_on_the_results": {"notes": ["The free electrons' plasma energy is 3.15 eV (2.9 across c and 3.5 along c). The plasmon is given for light polarised along c, where the crystal conducts best. That polarisation's ε₁ first rises through zero at 0.79 eV, but with an ε₂ of 27 that is too damped to count as a plasmon. The lowest zero that is sharp, or has little loss, is the plasmon at 13.92 eV.", "For light polarised along c, the ε₂ of the transitions between bands is already over 1 at 0.3 eV, the lowest energy that is looked at, so no onset is given. A clear window, in which it stays under 1 just above the plasmon, is looked for only where the plasmon lies under 5 eV.", "At 633 nm, depending on the polarisation, it reflects 53% across c and 56% along c, a contrast of 3 points.", "The absorption of a small sphere of it in water has no strong, clear peak between 0.5 and 5 eV, but rises to 64 μm² per μm³ by 5 eV. The sphere's plasmon needs ε₁ near −3.5 and a small ε₂.", "From 2.67 eV to 3.00 eV, ε₁ is negative for one polarisation and positive for another, and that is the widest of several such stretches. But to count as hyperbolic it has to be larger in size than ε₂ in both, and no such range is 0.05 eV wide. Within that stretch it comes nearest at 2.84 eV, where ε is −1.8 + 18i across c and 2.0 + 22i along c."]}, "run_times": {"this_property": ["r²SCAN single point with independent-particle optics (10 atoms, 500 k-points, 170 bands, k·p interpolation between the k-points, spin-polarised): 1.8 min on 16 vCPUs (AMD EPYC)."]}}